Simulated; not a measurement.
{"formula": "C16H15N3O2S", "space_group": "P-1", "property": "electric field gradients and quadrupole couplings", "method": {"name": "r²SCAN+rVV10", "program": "dft", "known_error": "In our tests on 74 crystals, 83 quadrupole couplings of various elements lay typically 10% from the measured ones, and within 25% four times in five, though small ones can be far off."}, "notes": ["The gradients are for atoms at rest. Vzz is the tensor's principal value of largest size. A coupling is the size of eQVzz/h, for the isotope's tabulated quadrupole moment Q (Stone, IAEA, INDC(NDS)-0833, 2021). A site's number counts its element's sites in the structure's order.", "Our tests had no ²H, and no ¹⁴N in a molecule. Where water or a CH₃, NH₃ or NH₄ group turns, a measured coupling is an average, and can be far smaller.", "The remaining notes are on the crystal's structure and ground state.", "In a crystal of molecules, the gap in r²SCAN+rVV10 was typically 35 to 45% narrower than by G₀W₀ in our tests."], "caution": "The crystal's structure or ground state is in some doubt; see the notes after the results.", "values": {"sites": {"C1": {"Vzz_1e21_V_per_m2": 3.02, "asymmetry": 0.16}, "C2": {"Vzz_1e21_V_per_m2": 2.89, "asymmetry": 0.36}, "C3": {"Vzz_1e21_V_per_m2": 3.01, "asymmetry": 0.13}, "C4": {"Vzz_1e21_V_per_m2": 2.6, "asymmetry": 0.35}, "C5": {"Vzz_1e21_V_per_m2": 0.62, "asymmetry": 0.71}, "C6": {"Vzz_1e21_V_per_m2": 4.05, "asymmetry": 0.22}, "C7": {"Vzz_1e21_V_per_m2": 2.93, "asymmetry": 0.17}, "C8": {"Vzz_1e21_V_per_m2": 3.18, "asymmetry": 0.26}, "C9": {"Vzz_1e21_V_per_m2": -1.99, "asymmetry": 0.27}, "C10": {"Vzz_1e21_V_per_m2": 2.93, "asymmetry": 0.14}, "C11": {"Vzz_1e21_V_per_m2": 3.0, "asymmetry": 0.44}, "C12": {"Vzz_1e21_V_per_m2": 3.33, "asymmetry": 0.26}, "C13": {"Vzz_1e21_V_per_m2": 3.11, "asymmetry": 0.13}, "C14": {"Vzz_1e21_V_per_m2": 3.29, "asymmetry": 0.05}, "C15": {"Vzz_1e21_V_per_m2": 2.26, "asymmetry": 0.4}, "C16": {"Vzz_1e21_V_per_m2": 2.98, "asymmetry": 0.14}, "H1": {"Vzz_1e21_V_per_m2": 2.86, "asymmetry": 0.08, "isotope": "2H", "quadrupole_coupling_size_MHz": 0.198, "highest_NQR_line_MHz": 0.152}, "H2": {"Vzz_1e21_V_per_m2": 2.89, "asymmetry": 0.06, "isotope": "2H", "quadrupole_coupling_size_MHz": 0.2, "highest_NQR_line_MHz": 0.153}, "H3": {"Vzz_1e21_V_per_m2": 2.62, "asymmetry": 0.05, "isotope": "2H", "quadrupole_coupling_size_MHz": 0.181, "highest_NQR_line_MHz": 0.138}, "H4": {"Vzz_1e21_V_per_m2": 2.76, "asymmetry": 0.08, "isotope": "2H", "quadrupole_coupling_size_MHz": 0.19, "highest_NQR_line_MHz": 0.147}, "H5": {"Vzz_1e21_V_per_m2": 3.14, "asymmetry": 0.2, "isotope": "2H", "quadrupole_coupling_size_MHz": 0.217, "highest_NQR_line_MHz": 0.173}, "H6": {"Vzz_1e21_V_per_m2": 2.7, "asymmetry": 0.02, "isotope": "2H", "quadrupole_coupling_size_MHz": 0.186, "highest_NQR_line_MHz": 0.141}, "H7": {"Vzz_1e21_V_per_m2": 2.8, "asymmetry": 0.02, "isotope": "2H", "quadrupole_coupling_size_MHz": 0.193, "highest_NQR_line_MHz": 0.146}, "H8": {"Vzz_1e21_V_per_m2": 2.81, "asymmetry": 0.05, "isotope": "2H", "quadrupole_coupling_size_MHz": 0.194, "highest_NQR_line_MHz": 0.148}, "H9": {"Vzz_1e21_V_per_m2": 2.71, "asymmetry": 0.06, "isotope": "2H", "quadrupole_coupling_size_MHz": 0.188, "highest_NQR_line_MHz": 0.144}, "H10": {"Vzz_1e21_V_per_m2": 2.74, "asymmetry": 0.03, "isotope": "2H", "quadrupole_coupling_size_MHz": 0.19, "highest_NQR_line_MHz": 0.144}, "H11": {"Vzz_1e21_V_per_m2": 2.86, "asymmetry": 0.06, "isotope": "2H", "quadrupole_coupling_size_MHz": 0.198, "highest_NQR_line_MHz": 0.151}, "H12": {"Vzz_1e21_V_per_m2": 2.91, "asymmetry": 0.05, "isotope": "2H", "quadrupole_coupling_size_MHz": 0.201, "highest_NQR_line_MHz": 0.153}, "H13": {"Vzz_1e21_V_per_m2": 2.7, "asymmetry": 0.04, "isotope": "2H", "quadrupole_coupling_size_MHz": 0.187, "highest_NQR_line_MHz": 0.142}, "H14": {"Vzz_1e21_V_per_m2": 2.91, "asymmetry": 0.06, "isotope": "2H", "quadrupole_coupling_size_MHz": 0.201, "highest_NQR_line_MHz": 0.154}, "H15": {"Vzz_1e21_V_per_m2": 2.91, "asymmetry": 0.05, "isotope": "2H", "quadrupole_coupling_size_MHz": 0.201, "highest_NQR_line_MHz": 0.153}, "O1": {"Vzz_1e21_V_per_m2": 11.7, "asymmetry": 0.07, "isotope": "17O", "quadrupole_coupling_size_MHz": 7.27, "highest_NQR_line_MHz": 2.18}, "O2": {"Vzz_1e21_V_per_m2": 11.5, "asymmetry": 0.17, "isotope": "17O", "quadrupole_coupling_size_MHz": 7.1, "highest_NQR_line_MHz": 2.12}, "N1": {"Vzz_1e21_V_per_m2": -9.85, "asymmetry": 0.25, "Vzz_axis": "at 69° to the line to its nearest atom, an H", "isotope": "14N", "quadrupole_coupling_size_MHz": 4.87, "highest_NQR_line_MHz": 3.96}, "N2": {"Vzz_1e21_V_per_m2": -9.98, "asymmetry": 0.21, "Vzz_axis": "at 40° to its shortest bond (to C)", "isotope": "14N", "quadrupole_coupling_size_MHz": 4.93, "highest_NQR_line_MHz": 3.95}, "N3": {"Vzz_1e21_V_per_m2": -9.6, "asymmetry": 0.17, "Vzz_axis": "at 44° to its shortest bond (to C)", "isotope": "14N", "quadrupole_coupling_size_MHz": 4.75, "highest_NQR_line_MHz": 3.76}, "S": {"Vzz_1e21_V_per_m2": 2.98, "asymmetry": 0.1, "isotope": "33S", "quadrupole_coupling_size_MHz": 5.0, "highest_NQR_line_MHz": 2.5}}}, "structure": {"cell": {"a": 8.148, "b": 8.056, "c": 10.557, "alpha": 91.15, "beta": 91.48, "gamma": 86.05}, "sites": [["C", "2i", -0.0675, 0.1446, 0.1275], ["C", "2i", 0.1405, 0.7616, 0.9706], ["C", "2i", -0.0377, 0.3088, 0.9446], ["C", "2i", 0.1036, 0.1189, 0.1414], ["C", "2i", 0.3243, 0.7415, -0.0145], ["C", "2i", 0.1662, 0.0154, 0.2445], ["C", "2i", 0.133, 0.2869, 0.9588], ["C", "2i", 0.2624, 0.416, 0.3516], ["C", "2i", 0.2981, 0.3159, 0.4555], ["C", "2i", 0.2047, 0.1922, 0.056], ["C", "2i", 0.3615, 0.0924, 0.6764], ["C", "2i", 0.4125, 0.6847, 0.5821], ["C", "2i", 0.3906, 0.4641, 0.2798], ["C", "2i", 0.4474, 0.5854, 0.6863], ["C", "2i", 0.4606, 0.2611, 0.4908], ["C", "2i", 0.4984, 0.1536, 0.5998], ["H", "2i", 0.1435, 0.9122, 0.805], ["H", "2i", -0.0898, 0.3823, 0.8666], ["H", "2i", 0.0759, 0.9631, 0.3039], ["H", "2i", 0.1354, 0.4548, 0.3282], ["H", "2i", 0.2078, -0.0094, 0.5378], ["H", "2i", 0.3657, 0.8026, 0.0732], ["H", "2i", 0.3682, 0.6102, 0.9891], ["H", "2i", 0.3833, 0.7967, 0.9065], ["H", "2i", 0.3409, 0.1727, 0.7601], ["H", "2i", 0.2858, 0.7182, 0.5545], ["H", "2i", 0.3459, 0.5445, 0.7392], ["H", "2i", 0.2084, 0.3459, 0.892], ["H", "2i", 0.4001, 0.969, 0.711], ["H", "2i", 0.3641, 0.542, 0.1984], ["H", "2i", 0.3371, 0.1732, 0.0673], ["O", "2i", 0.0044, 0.7728, 0.5353], ["O", "2i", 0.1126, 0.377, 0.6507], ["N", "2i", 0.2049, 0.0827, 0.6064], ["N", "2i", 0.3216, 0.9842, 0.268], ["N", "2i", 0.3479, 0.8855, 0.373], ["S", "2i", 0.1337, 0.2596, 0.5467]], "relaxed_in": "r²SCAN+rVV10", "starting_structure": "a measured one from the Crystallography Open Database"}, "ground_state": {"method": "r²SCAN+rVV10", "program": "dft", "energy_above_hull_meV_per_atom": 256, "magnetic_order": "none"}, "notes_on_the_results": {"notes": ["By Löwdin's projections, N1's p orbital along the axis of Vzz holds 1.74 electrons, and the two across it 1.23 each on average; N2's p orbital along the axis of Vzz holds 1.56 electrons, and the two across it 1.11 each on average; N3's p orbital along the axis of Vzz holds 1.55 electrons, and the two across it 1.10 each on average. These counts move charge from anions to cations, so they compare only between sites with like neighbours, and to about 0.03 electron. In our tests such counts followed large changes of a gradient, but not always those of about 10%.", "The remaining notes are on the crystal's structure and ground state.", "The crystal's relaxation moved far from the starting structure.", "Its volume ends 9% smaller than in the measured structure from which it began. The calculation leaves out thermal and zero-point expansion."]}, "run_times": {"this_property": ["r²SCAN+rVV10 single point with electric field gradients (74 atoms, 60 k-points): 32 s on 16 vCPUs (Intel Xeon).", "r²SCAN+rVV10 single point (74 atoms, 60 k-points): 1.8 min on 16 vCPUs (Intel Xeon).", "Together these used 37 vCPU-minutes."]}}